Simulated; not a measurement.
{"formula": "GeSeS", "space_group": "P2_1/c", "property": "spin–orbit splittings at the band edges", "method": {"name": "r²SCAN with spin–orbit coupling", "program": "dft", "known_error": "In our tests on 11 semiconductors with no atom heavier than tellurium, r²SCAN's split-off energies were typically 5% under the measured ones (in Carrier and Wei, arXiv:cond-mat/0403409), while its gaps are usually too narrow, and its spin splittings have had only one test against measurement (Sakano et al., arXiv:1205.3005)."}, "notes": ["The bands, and so the gap, were made self-consistent with spin–orbit coupling, with no atom moved.", "The crystal has an inversion, which with time reversal keeps every level twofold, so no band's spins are split.", "Coordinates of k are in the reciprocal axes of the conventional cell.", "The remaining notes are on the crystal's structure and ground state.", "The gap in r²SCAN+rVV10 is typically 20 to 30% too narrow, by our tests."], "values": {"r²SCAN_gap_without_the_coupling_eV": 1.98, "r²SCAN_gap_with_the_coupling_eV": 1.96, "valence_top_at": "Γ", "conduction_bottom_at": "near k = (0.43, 0, −0.33)", "valence_spin_splitting_meV": 0, "valence_spin_splitting_coefficient_α_eV_Å": 0, "conduction_spin_splitting_meV": 0, "conduction_spin_splitting_coefficient_α_eV_Å": 0}, "structure": {"cell": {"a": 6.208, "b": 8.434, "c": 5.989, "beta": 99.86}, "sites": [["Ge", "4e", 0.1269, 0.1388, 0.1275], ["Se", "4e", 0.2529, 0.6076, 0.5072], ["S", "4e", 0.2533, 0.1385, 0.4985]], "relaxed_in": "r²SCAN+rVV10", "starting_structure": "a calculated one, made by putting other elements into a structure from the Materials Project or the Crystallography Open Database and relaxing it with the learned potential PET-OMat"}, "ground_state": {"method": "r²SCAN+rVV10", "program": "dft", "energy_above_hull_meV_per_atom": 7, "magnetic_order": "none"}, "notes_on_the_results": {"notes": ["Without the coupling, neither edge is a threefold level that lies clear of the other bands, so no split-off energy is given."]}, "run_times": {"this_property": ["r²SCAN single point, 2 runs (12 atoms): 11 s (36 k-points) and 24 s (126 k-points) on 4 vCPUs (Intel Xeon).", "r²SCAN single point with band energies, 2 runs (12 atoms, 36 k-points): 5 s (bands at 56 k-points) and 7 s (bands at 95 k-points) on 16 vCPUs (AMD EPYC).", "r²SCAN single point with band energies, 2 runs (12 atoms, 36 k-points): 7 s (bands at 10 k-points) and 18 s (bands at 30 k-points) on 4 vCPUs.", "r²SCAN+SOC single point with band energies (12 atoms, 36 k-points, with a search for the band edges): 4.3 min on 16 vCPUs (AMD EPYC).", "Together these used 77 vCPU-minutes."]}}